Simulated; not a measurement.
{"formula": "PuRuB2", "space_group": "Pnma", "property": "electric field gradients and quadrupole couplings", "method": {"name": "r²SCAN", "program": "dft", "known_error": "In our tests on 74 crystals, none a known magnet or with a U, 83 quadrupole couplings lay typically 10% from the measured ones, but small ones can be far off, and in four salts with nearly degenerate d orbitals Fe's Mössbauer splittings were mostly 1.6 to 3 times too large."}, "notes": ["The gradients are for atoms at rest. Vzz is the tensor's principal value of largest size. A coupling is the size of eQVzz/h, for the isotope's tabulated quadrupole moment Q (Stone, IAEA, INDC(NDS)-0833, 2021).", "Spin–orbit coupling is left out, which can move the gradients at and beside Pu. In our tests it moved some heavy elements' by next to nothing, and Bi's in Bi₂Se₃ by over half.", "The gradients are those of the magnetic state, whose order, uneven filling of the orbitals or slight distortion can give a site a gradient or an asymmetry that the structure's symmetry forbids. Where it makes a site's atoms differ, the largest is given. An NQR line leaves out the hyperfine field of that order, which would split it.", "The remaining notes are on the crystal's structure and ground state.", "A partly filled 5f shell has several states in r²SCAN, and a calculation can end in one that is up to 0.1 eV per atom above the lowest, with another gap and another ranking of the magnetic orders. In our tests, r²SCAN's volumes for metals with moments on plutonium ran from 6% too small to 10% too large.", "The ground state's moments on plutonium are the spins alone, without the orbital moments that spin–orbit coupling brings. The real moments on plutonium, and their order, may be quite different, and in many such metals they vanish.", "DFT can miss strong correlation in the 5f bands of plutonium, so the real states at the Fermi level may be quite different.", "r²SCAN can give a metal moments that are too large, or that the real one lacks, and can choose the wrong order."], "caution": "Some of these results are doubtful; see the notes after them.", "structure": {"cell": {"a": 5.786, "b": 5.368, "c": 6.436}, "sites": [["Pu", "4c", 0.0021, 0.25, 0.1567], ["Ru", "4c", 0.3075, 0.25, 0.815], ["B", "8d", 0.1263, 0.0885, 0.5365]], "relaxed_in": "r²SCAN", "starting_structure": "a calculated one from the Materials Project"}, "values": {"sites": {"Pu": {"Vzz_1e21_V_per_m2": null}, "Ru": {"Vzz_1e21_V_per_m2": 10.9, "asymmetry": 0.39, "isotope": "101Ru", "quadrupole_coupling_size_MHz": 121, "highest_NQR_line_MHz": 35.4}, "B": {"Vzz_1e21_V_per_m2": 0.36, "asymmetry": 0.48, "Vzz_axis": "at 74° to its shortest bond (to B)", "isotope": "11B", "quadrupole_coupling_size_MHz": 0.354, "highest_NQR_line_MHz": 0.184}}}, "ground_state": {"method": "r²SCAN", "program": "dft", "energy_above_hull_meV_per_atom": 0, "magnetic_order": "ferromagnetic"}, "notes_on_the_results": {"notes": ["In 10²¹ V/m², Vzz comes out as +39.0 (asymmetry 0.27) at Pu. That isn't given as a value, since the f shell may be partly filled, and this calculation can't be relied on for which of its orbitals are filled.", "By Löwdin's projections, B's p orbital along the axis of Vzz holds 0.81 electrons, and the two across it 0.83 each on average. These counts move charge from anions to cations, so they compare only between sites with like neighbours, and to about 0.03 electron. In our tests an imbalance of under 0.2 electron followed the gradient poorly.", "At Ru, a coarser mesh of k-points may change the gradient by up to a quarter, or by 0.04 × 10²¹ V/m² where it is small."]}, "run_times": {"this_property": ["r²SCAN single point with electric field gradients, 2 runs (16 atoms, spin-polarised): 84 s (480 k-points) and 2.2 min (896 k-points) on 16 vCPUs (AMD EPYC).", "r²SCAN single point (16 atoms, 512 k-points, spin-polarised): 93 s on 16 vCPUs (AMD EPYC).", "Together these used 82 vCPU-minutes."]}}